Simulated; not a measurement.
{"formula": "YTaON2", "space_group": "P-1", "property": "orbital make-up of the electronic states", "method": {"name": "r²SCAN, with Löwdin's projections of the states", "program": "our DFT code", "known_error": "In our tests on 61 crystals, our DFT code and VASP agreed within 0.05 eV on a centre and 1 point on a share nine times in ten, but another choice of orbitals often changes a share by 10 to 60% of itself, and typically moves a centre by 0.1 eV, or by 0.3 for an early metal's d and 0.7 for a metal's p."}, "notes": ["Our DFT code projects the states on free atoms' orbitals, made orthogonal by Löwdin's method, and our own script averages over energy, so counts and shares are approximate.", "A shell's centre is the mean energy of the middle 80% of its filled states, over all its element's atoms, and its marks are the means around their 10% and 90% points. Its count includes its share of the bonds, so a formally empty shell has one too.", "What a shell has below the lowest energy that is counted, as in the 2s bands of N, O and F, is left out, so its count can be short.", "Energies are from the valence-band top, and states are counted down to −12 eV. A shell may have gaps between its marks, so its centre is a mean and needn't be a level. Weight in a distant band can pull a mark far out, and the centre too.", "The shares of the highest filled and the lowest empty state are means over any states that are degenerate with them. Those within 0.3 eV can differ, since a flatter band nearby can outweigh that state.", "The rest of the states lies in shells that aren't named, such as most elements' outer s, or in no orbital, as between the atoms. Most metals' empty p shells aren't projected on, so their neighbours' counts and shares take in part of that weight.", "The d shell of Y is wide enough to take in part of the neighbours' states, so its weight in the filled states can be too high.", "These states are calculated without spin–orbit coupling, which would split Ta 5d.", "The remaining notes are on the crystal's structure and ground state.", "The gap in r²SCAN is typically 20 to 30% too narrow, by our tests."], "values": {"filled_shells": {"Y 4d": {"electrons_per_atom": 1.3, "centre_eV": -3.04, "lower_mark_eV": -5.1, "upper_mark_eV": -0.9}, "Ta 5d": {"electrons_per_atom": 2.6, "centre_eV": -3.76, "lower_mark_eV": -5.4, "upper_mark_eV": -1.5}, "O 2p": {"electrons_per_atom": 5.0, "centre_eV": -3.74, "lower_mark_eV": -5.5, "upper_mark_eV": -1.5}, "N 2p": {"electrons_per_atom": 4.2, "centre_eV": -2.34, "lower_mark_eV": -4.6, "upper_mark_eV": -0.5}}, "shares_within_0.3_eV_of_the_valence_band_top_percent": {"N 2p": 84, "Y 4d": 5, "O 2p": 5, "Ta 5d": 3, "the rest": 4}, "shares_within_0.3_eV_of_the_conduction_band_bottom_percent": {"Ta 5d": 82, "Y 4d": 7, "N 2p": 7, "O 2p": 2, "the rest": 2}, "shares_of_the_highest_filled_state_percent": {"N 2p": 89, "Y 4d": 5, "Ta 5d": 2, "O 2p": 2, "the rest": 3}, "shares_of_the_lowest_empty_state_percent": {"Ta 5d": 85, "Y 4d": 12, "N 2p": 2, "the rest": 1}}, "structure": {"cell": {"a": 7.886, "b": 7.895, "c": 7.917, "alpha": 89.99, "beta": 88.04, "gamma": 89.89}, "sites": [["Y", "2i", 0.0181, 0.2506, 0.0371], ["Y", "2i", 0.0334, 0.2457, 0.518], ["Y", "2i", 0.4542, 0.7471, 0.9813], ["Y", "2i", 0.4762, 0.7509, 0.4709], ["Ta", "2i", 0.2359, 0.4941, 0.7556], ["Ta", "2i", 0.2492, 0.4884, 0.2593], ["Ta", "2i", 0.2551, 0.0142, 0.7544], ["Ta", "2i", 0.2623, 0.0086, 0.2415], ["O", "2i", 0.0008, 0.9347, 0.7044], ["O", "2i", 0.2136, 0.7503, 0.325], ["O", "2i", 0.3262, 0.7459, 0.7172], ["O", "2i", 0.4988, 0.5656, 0.2031], ["N", "2i", -0.0002, 0.5564, 0.7015], ["N", "2i", 0.1762, 0.2488, 0.7844], ["N", "2i", 0.1997, 0.9401, 0.003], ["N", "2i", 0.2097, 0.556, 0.9989], ["N", "2i", 0.2893, 0.0455, 0.5021], ["N", "2i", 0.292, 0.2508, 0.1866], ["N", "2i", 0.3048, 0.4498, 0.4993], ["N", "2i", 0.4987, 0.0568, 0.7977]], "relaxed_in": "r²SCAN", "starting_structure": "a calculated one from the Open Quantum Materials Database"}, "ground_state": {"method": "r²SCAN", "program": "our DFT code", "energy_above_hull_meV_per_atom": 14, "magnetic_order": "none"}, "notes_on_the_results": {"notes": ["The remaining notes are on the crystal's structure and ground state.", "Another structure of this formula, one built by analogy with a form of LaTaON₂, in space group P1, lies 11 meV per atom below the crystal."]}, "run_times": {"this_property": ["Our DFT code, r²SCAN single point with density of states (40 atoms, 4×4×4 k-mesh, 7×7×7 k-mesh for the density of states): 4.8 min on 16 vCPUs (Intel Xeon)."]}}